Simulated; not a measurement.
{"formula": "Fe3Ir4Al8", "space_group": "Pm-3m", "property": "altermagnetism and spin splitting", "method": {"name": "r²SCAN", "program": "dft", "known_error": "Its classing of a given order agreed with a second analysis for all 137 antiferromagnets in our tests, so it is as sure as the calculated order and structure."}, "notes": ["In the calculated order, spins are opposed in half of the Fe–Fe pairs at 4.14 Å and in all at 5.86 Å. The real crystal's pattern can be another.", "The values leave out spin–orbit coupling.", "The remaining notes are on the crystal's structure and ground state.", "r²SCAN puts the magnetic metals Cr, Fe and Co too low in energy beside many of their compounds, so one that has been made can seem unstable, most of all where that element is among its competing phases.", "r²SCAN can give a metal moments that are too large, or that the real one lacks, and can choose the wrong order."], "values": {"is_altermagnet": false, "largest_spin_moment_within_a_sphere_μB": 0.87}, "structure": {"cell": {"a": 5.86}, "sites": [["Fe", "3c", 0, 0.5, 0.5], ["Ir", "1b", 0.5, 0.5, 0.5], ["Ir", "3d", 0.5, 0, 0], ["Al", "8g", 0.252, 0.252, 0.252]], "relaxed_in": "r²SCAN", "starting_structure": "a guess, made by putting other elements into another crystal's structure, and relaxing or resizing it with learned potentials"}, "ground_state": {"method": "r²SCAN", "program": "dft", "energy_above_hull_meV_per_atom": 18, "magnetic_order": "antiferromagnetic"}, "notes_on_the_results": {"notes": ["It isn't an altermagnet, since a translation takes one spin's atoms to the other's, which makes the two spins' bands the same at every k-point. None of the orders that were searched is one."]}}